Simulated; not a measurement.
{"title": "HCl breaking its H–Cl bond, on bare Cu(100)", "sort": "an etchant's dissociation", "process": "chemical etching, by neutral molecules or atoms in a vacuum, with no ions, light or solvent", "equation": "the surface + HCl(g) → Cl (on 4 Cu) + H (on 2 Cu)", "notation": "A star marks an atom that is bound to the rest of the solid, a dot a dangling bond, and (g) one molecule or atom in the gas.", "surface": "bare Cu(100).", "molecules": ["HCl, hydrogen chloride"], "series": [{"series": "A molecule breaks one of its bonds on a bare surface (the surface: bare Cu(100))", "what_changes": "the etchant", "here": "HCl"}, {"series": "A molecule breaks one of its bonds on a bare surface (the etchant: HCl)", "what_changes": "the surface and its site", "here": "bare Cu(100)"}], "method": {"slab": "The slab was cut from the bulk crystal, with 4 atomic layers. The lowest 2 are held at the bulk's places. For this record DFT relaxed all but the 32 held atoms of the slab's 64 (Cu₆₄), in a periodic cell of 10.07 by 10.07 Å at 90° (1.01 nm²) that is 22.5 Å high.", "dft": "Plane-wave PAW DFT, with a cutoff of 510 eV (around which the plane waves fade out), a 4×4 mesh of k-points shifted from Γ by 0.5 and 0.5 of a step, Gaussian smearing of 0.2 eV and a dipole correction. Each gas is one molecule in a box, at the same cutoff. Structures were converged on r²SCAN+rVV10's own forces, to 0.03 eV/Å unless a doubt says otherwise, by our optimiser, in which a learned potential only chooses the next point. Each energy is then a single point with a search for lower electronic states, magnetic ones included. The values in rev-vdW-DF2 and RPBE are such single points on r²SCAN+rVV10's structures, and not those methods' own minima or saddles. RPBE has no dispersion term, so can put a state that dispersion binds, as it does a large adsorbed molecule, far too high.", "search": "Paths were searched with the potential PET-MAD (PET-MAD-S 1.6, learned from r²SCAN without spin), with D3(BJ) added. From 2 choices of reacting atoms it relaxed 101 poses with the bonds half made, tried to climb from 7 of them to saddles, and drove the bonds from 10 other starts, and found 17 paths, repeats included. 5 of the lowest paths were then tried in DFT. The record gives one that runs downhill from the gas if there is one, and otherwise the lowest, preferring those without side reactions. Each saddle has a negative curvature in DFT, and was followed down on both sides. A lower path, or another reaction altogether, may exist. Any barrier between the gas and the path's start wasn't searched for in DFT. Beside those counts, a second search from 26 new starts, with another learned potential, offered DFT two further paths. The lowest product was sought from poses of the whole gas, and then by 381 relaxations in another learned potential, with the fragments set down at random sites or as in like cases' products. DFT relaxed 4 of the forms that those searches gave. The times that are listed leave out those searches' runs on the potentials.", "zero_point_terms": "They are harmonic, from the vibrations of 4 atoms at and around the reacting bonds, with all the others held.", "warnings": "The optimiser's points go through the program's interface for dynamics, which can warn of a trajectory's energy whenever the search jumps to an unrelated structure. A real change of electronic state at a given structure shows against its single point, and is then listed as a doubt."}, "known_errors": ["This sort of step hasn't been checked against measurements. Where 17 saddles from the same search were set against experiments, mostly for small molecules on silicon and metals, r²SCAN+rVV10's energy from the gas was off by 0.38 eV on average (70% of their mean size), and too low in 16. In a related check of 14 measured bonds of H, O, Cl and I atoms to metals, r²SCAN+rVV10 overbound by a mean 12% (28% in the four with a halogen), where RPBE erred by 5%.", "In a random 44 steps with a whole barrier, a harder search from another seed moved that by a mean 0.04 eV (3%), and lowered no highest saddle by over 0.05 eV, but in two it found only a barrier 0.3 or 0.5 eV (5 or 48%) higher. Of eight with a partial or stray path, it lowered one by 1.05 eV (75% of those barriers' mean). Of 11 with no barrier, it gave a saddle in one. ", "Energies are electronic ones, extrapolated to no smearing, with no zero-point, thermal or entropy terms and no spin–orbit coupling. They hold for this slab and coverage, and the slab's size wasn't varied for this case."], "doubts": ["Some of these results are doubtful; see the notes after them."], "reacting_bonds": {"mechanism_searched": "One H–Cl bond parts. The halves were drawn towards open atoms of the surface, but are free to end anywhere, or to part further.", "site_and_mechanism": "with Cl drawn to Cu and H to Cu", "bonds_to_break": ["Cl65–H66"], "pairs_that_the_search_drew_together": ["Cu49–Cl65", "Cu50–H66"]}, "outcome": "One saddle was found on the path. The lowest product found is Cl (on 4 Cu) + H (on 4 Cu).", "values": [{"quantity": "barrier", "definition": "The energy of the saddle less that of intermediate 1.", "eV": {"r²SCAN+rVV10": 0.04, "rev-vdW-DF2": 0.09, "RPBE": 0.2}, "agreement": "The slab's 2 methods with dispersion span 0.05 eV.", "zero_point_term_to_add_eV": {"r²SCAN+rVV10": -0.11}}, {"quantity": "saddle's energy from the gas", "definition": "The energy of the saddle less that of the reactants apart. It's negative where the saddle lies below the gas's level.", "eV": {"r²SCAN+rVV10": -0.26, "rev-vdW-DF2": -0.11, "RPBE": 0.36}, "agreement": "The slab's 2 methods with dispersion agree on the sign, and span 0.15 eV, or 58% of r²SCAN+rVV10's value. RPBE, without dispersion, has the opposite sign to r²SCAN+rVV10.", "zero_point_term_to_add_eV": {"r²SCAN+rVV10": -0.1}}, {"quantity": "reverse barrier", "definition": "The energy of the saddle less that of the path's end.", "eV": {"r²SCAN+rVV10": 1.56, "rev-vdW-DF2": 1.25, "RPBE": 1.15}, "agreement": "The slab's 2 methods with dispersion span 0.31 eV, or 20% of r²SCAN+rVV10's value.", "zero_point_term_to_add_eV": {"r²SCAN+rVV10": -0.07}}, {"quantity": "largest rise", "definition": "Each method's own largest rise from one state to a later one, between the reactants and the products, among the states that it calculated. In r²SCAN+rVV10 it's from intermediate 1 to the saddle.", "eV": {"r²SCAN+rVV10": 0.04, "rev-vdW-DF2": 0.09, "RPBE": 0.36}, "agreement": "The slab's 2 methods with dispersion span 0.05 eV.", "zero_point_term_to_add_eV": {"r²SCAN+rVV10": -0.11}}, {"quantity": "adsorption energy", "definition": "The energy of intermediate 1 less that of the reactants apart. It's negative where the gas binds, before it reacts. Only places near the reacting sites were searched.", "eV": {"r²SCAN+rVV10": -0.3, "rev-vdW-DF2": -0.19, "RPBE": 0.16}, "agreement": "The slab's 2 methods with dispersion agree on the sign, and span 0.11 eV, or 37% of r²SCAN+rVV10's value. RPBE, without dispersion, has the opposite sign to r²SCAN+rVV10.", "zero_point_term_to_add_eV": {"r²SCAN+rVV10": 0.0}}, {"quantity": "reaction energy", "definition": "The energy of the path's end less that of the reactants apart. It's negative where the step releases energy. The product is the minimum in which this path ends, and may not be the lowest.", "eV": {"r²SCAN+rVV10": -1.82, "rev-vdW-DF2": -1.35, "RPBE": -0.79}, "agreement": "The slab's 2 methods with dispersion agree on the sign, and span 0.47 eV, or 26% of r²SCAN+rVV10's value. RPBE, without dispersion, has the same sign as r²SCAN+rVV10.", "zero_point_term_to_add_eV": {"r²SCAN+rVV10": -0.04}}, {"quantity": "reaction energy to the lowest product found", "definition": "The energy of the same bond's splitting, to the lowest product of a separate search over sites and conformers, which a learned potential proposed and DFT relaxed. No path to that product was calculated. This case's series take this value. In it Cl65 is bonded to Cu61, Cu49, Cu62 and Cu50; H66 is bonded to Cu55, Cu50, Cu51 and Cu54.", "eV": {"r²SCAN+rVV10": -1.88, "rev-vdW-DF2": -1.42, "RPBE": -0.85}, "agreement": "The slab's 2 methods with dispersion agree on the sign, and span 0.46 eV, or 24% of r²SCAN+rVV10's value. RPBE, without dispersion, has the same sign as r²SCAN+rVV10."}], "rate_constants": {"about": "log₁₀ of rates in s⁻¹ over one saddle at one site, by harmonic transition-state theory. Each takes its method's energies, and r²SCAN+rVV10's quantum vibrations of the atoms that the zero-point terms cover, with those under 50 cm⁻¹ raised to that. The spread is that of the methods with dispersion. It isn't the whole error, since tunnelling, other paths, anharmonic motion and the other atoms' entropy are left out. None is given where a barrier is too low for the theory, or from a molecule that the method binds by under 3kT. They haven't been checked against measurements, and aren't rates of growth or etching.", "tables": [{"of": "Backwards from the path's end over the saddle.", "rates": [{"celsius": 25, "log10_per_second": {"r²SCAN+rVV10": -11.9, "rev-vdW-DF2": -6.6, "RPBE": -4.8}, "spread_in_decades": 5.3}, {"celsius": 250, "log10_per_second": {"r²SCAN+rVV10": -0.7, "rev-vdW-DF2": 2.3, "RPBE": 3.3}, "spread_in_decades": 3.0}, {"celsius": 600, "log10_per_second": {"r²SCAN+rVV10": 5.3, "rev-vdW-DF2": 7.1, "RPBE": 7.7}, "spread_in_decades": 1.8}]}]}, "notes": ["Where two minima follow each other on the path, the saddle between them wasn't located. They can differ in conformation or in bonding.", "In the potential, 2 of the 17 paths that were found reached the product with no saddle."], "states": {"about": "All of these are r²SCAN+rVV10's, unless a key names another method. An atom's number is its place in the cell, and a bonded neighbour is any atom within about 1.3 times the sum of the covalent radii, which at a saddle can be a mere contact. Energies count from the surface before the step, with any arriving gas far away. An imaginary wavenumber is from DFT's curvature along a direction that the optimiser's model gave, so its size is a lower limit. Stiff vibrations are the harmonic ones above 1300 cm⁻¹, of the atoms around the reacting bonds alone. Where a molecule has no bound empty level, its LUMO is a state of its box. A d band's centre is taken from 10 eV below the Fermi level to 5 eV above. The dipole is the whole cell's, and is positive where its positive end is on top.", "in_order": [{"state": "the surface before the step", "is": "a minimum", "bonded_neighbours_Å": {"Cu49": "8 Cu at 2.49 to 2.52", "Cu50": "8 Cu at 2.49 to 2.52"}, "bader_charges_e": {"Cu49": -0.02, "Cu50": -0.02}, "work_function_eV": 4.66, "d_band_centres_from_the_fermi_level_eV": {"Cu49": -2.52, "Cu50": -2.52}, "dipole_e_Å": 0.01}, {"state": "the arriving gas", "is": "a molecule of HCl", "lengths_Å": {"Cl65–H66": 1.28}, "stiff_vibrations_per_cm": [2972], "bonded_neighbours_Å": {"Cl65": "H66 1.28", "H66": "Cl65 1.28"}, "bader_charges_e": {"Cl65": -0.29, "H66": 0.29}, "homo_lumo_gap_eV": {"r²SCAN+rVV10": 7.77}}, {"state": "the path's start", "is": "a minimum", "energy_eV": -0.3, "lengths_Å": {"Cl65–H66": 1.3, "Cu49–Cl65": 3.5, "Cu50–H66": 2.7}}, {"state": "intermediate 1", "is": "a minimum", "energy_eV": -0.3, "lengths_Å": {"Cl65–H66": 1.31, "Cu49–Cl65": 2.75, "Cu50–H66": 2.73}, "stiff_vibrations_per_cm": [2556], "bonded_neighbours_Å": {"Cu49": "8 Cu at 2.50 to 2.55", "Cu50": "8 Cu at 2.47 to 2.55", "Cl65": "H66 1.31", "H66": "Cl65 1.31"}, "bader_charges_e": {"Cu49": 0.07, "Cu50": -0.02, "Cl65": -0.33, "H66": 0.3, "sum over the atoms from the gas": -0.04}, "work_function_eV": 4.59, "dipole_e_Å": 0.05}, {"state": "the saddle", "is": "a saddle", "energy_eV": -0.26, "lengths_Å": {"Cl65–H66": 1.46, "Cu49–Cl65": 2.51, "Cu50–H66": 2.25}, "imaginary_wavenumber_per_cm": 229, "bonded_neighbours_Å": {"Cu49": "8 Cu at 2.48 to 2.60, Cl65 2.51", "Cu50": "8 Cu at 2.47 to 2.60", "Cl65": "H66 1.46, Cu49 2.51", "H66": "Cl65 1.46"}, "bader_charges_e": {"Cu49": 0.12, "Cu50": 0.03, "Cl65": -0.41, "H66": 0.2, "sum over the atoms from the gas": -0.21}, "work_function_eV": 4.71, "dipole_e_Å": -0.03}, {"state": "the path's end", "is": "a minimum", "energy_eV": -1.82, "lengths_Å": {"Cl65–H66": 3.15, "Cu49–Cl65": 2.6, "Cu50–H66": 1.75}, "bonded_neighbours_Å": {"Cu49": "8 Cu at 2.48 to 2.59, Cl65 2.60", "Cu50": "H66 1.75, 8 Cu at 2.48 to 2.54", "Cl65": "Cu56 2.37, Cu52 2.37, Cu53 2.59, Cu49 2.60", "H66": "Cu50 1.75, Cu54 1.76"}, "bader_charges_e": {"Cu49": 0.17, "Cu50": 0.07, "Cl65": -0.57, "H66": -0.3, "sum over the atoms from the gas": -0.87}, "work_function_eV": 4.75, "dipole_e_Å": -0.05, "other_bonds_since_the_reactants": "Cu52–Cl65, Cu53–Cl65, Cu54–H66 and Cu56–Cl65 formed"}]}, "structures": {"about": "Positions in Å of the reacting groups and the atoms that hold them, with the vacuum along +z. The minima and saddles are r²SCAN+rVV10's. The slab is periodic in its plane, so two bonded atoms may be printed a cell apart.", "the path's start": "Cu49 5.04 5.01 11.30; Cu50 5.03 7.56 11.37; Cu52 5.04 2.52 11.31; Cu53 7.55 5.04 11.31; Cu54 7.57 7.55 11.30; Cu56 7.55 2.52 11.32; Cl65 5.48 7.11 14.07; H66 6.30 6.34 13.41", "the saddle": "Cu49 4.99 4.99 11.39; Cu50 5.05 7.59 11.31; Cu52 5.03 2.48 11.31; Cu53 7.58 5.04 11.32; Cu54 7.56 7.56 11.33; Cu56 7.55 2.52 11.30; Cl65 5.80 5.75 13.65; H66 6.52 6.58 12.69", "the path's end": "Cu49 5.02 5.08 11.39; Cu50 5.05 7.56 11.34; Cu52 4.99 2.49 11.38; Cu53 7.57 5.07 11.39; Cu54 7.54 7.56 11.34; Cu56 7.60 2.49 11.37; Cl65 6.30 3.54 13.05; H66 6.28 6.49 11.97"}, "notes_on_the_results": {"doubts": ["Another proposed path, which might be lower, came to nothing in DFT. The path has a hump, at which no saddle was found."]}, "run_times": ["search for the step's paths with the learned potential PET-MAD and D3(BJ) (66 atoms): 520 s on 16 vCPUs (AMD EPYC).", "starts for a second search with the learned potential PET-MAD and D3(BJ) (66 atoms): 293 s on 8 vCPUs (AMD EPYC).", "searches for saddles and their ends with a learned potential, and not DFT (66 atoms): 61 s on one shared H100.", "single points on a second search's paths with the learned potential PET-MAD and D3(BJ) (66 atoms): 46 s on 4 vCPUs (AMD EPYC).", "r²SCAN+rVV10 relaxation, with the learned potential PET-MAD choosing the steps, 7 runs (64 to 66 atoms): 106 to 760 s each on 16 vCPUs (AMD EPYC, AMD EPYC 9755, Intel Xeon, Intel Xeon 6975P-C).", "r²SCAN+rVV10 single point, with a search for lower electronic states, 11 runs (64 to 66 atoms): 372 to 828 s each on 16 vCPUs (AMD EPYC, AMD EPYC 9755, Intel Xeon, Intel Xeon 6975P-C).", "r²SCAN+rVV10 relaxation of a molecule in the DFT code, with the learned potential PET-MAD choosing the steps (2 atoms): 11 s on 8 vCPUs (AMD EPYC).", "r²SCAN+rVV10 single point of a molecule in the DFT code, with a search for lower electronic states (2 atoms): 14 s on 8 vCPUs (AMD EPYC).", "r²SCAN+rVV10 search for saddles and their ends in the DFT code, with the learned potential PET-MAD choosing the steps (66 atoms): 6,874 s on 16 vCPUs (AMD EPYC).", "rev-vdW-DF2 single point, with a search for lower electronic states, 2 runs (64 to 66 atoms): 392 to 433 s each on 16 vCPUs (AMD EPYC, Intel Xeon 6975P-C).", "RPBE single point, with a search for lower electronic states, 2 runs (64 to 66 atoms): 443 to 506 s each on 16 vCPUs (Intel Xeon, Intel Xeon 6975P-C).", "rev-vdW-DF2 single point of a molecule in the DFT code, with a search for lower electronic states (2 atoms): 8 s on 8 vCPUs (AMD EPYC).", "RPBE single point of a molecule in the DFT code, with a search for lower electronic states (2 atoms): 5 s on 8 vCPUs (AMD EPYC).", "rev-vdW-DF2 single points on 3 structures in the DFT code, with a search for lower electronic states (66 atoms): 844 s on 16 vCPUs (AMD EPYC).", "RPBE single points on 3 structures in the DFT code, with a search for lower electronic states (66 atoms): 681 s on 16 vCPUs (AMD EPYC).", "r²SCAN+rVV10 force constants by finite differences in the DFT code, 4 runs (64 to 66 atoms): 564 to 1,161 s each on 16 vCPUs (AMD EPYC, Intel Xeon).", "r²SCAN+rVV10 force constants by finite differences in the DFT code (2 atoms): 21 s on 8 vCPUs (AMD EPYC)."]}